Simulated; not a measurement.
{"formula": "KCuCrSe3", "space_group": "P2_1/m", "property": "plasma frequency and Fermi velocity", "method": {"name": "r²SCAN", "program": "The DFT code and BoltzTraP2 26.3.1", "known_error": "In our tests on 28 metals, its plasma frequencies missed the measured ones by 13% in the median and were mostly too high, most of all in the magnets Fe and FeSn, at 1.7 and 2.6 times the measured."}, "notes": ["BoltzTraP2 interpolated the bands from 1501 irreducible k-points. The sums over the Fermi surface are at 300 K, without spin–orbit coupling. The plasma frequency is Drude's, unscreened. All electrons are taken to have one mean free path λ, which isn't calculated. Correlations that make electrons heavier are left out.", "These are the figures of the magnetic order that is given, and can change much with that order.", "The remaining notes are on the crystal's structure and ground state.", "Without a U, r²SCAN can turn an insulating sulfide or selenide with moments into a metal, as r²SCAN did GaV₄S₈ in our tests, though most such metals had no gap in HSE06 either.", "r²SCAN can give a metal moments that are too large, or that the real one lacks, and can choose the wrong order."], "caution": "Some of these results are doubtful; see the notes after them.", "values": {"plasma_frequency_eV": 1.87, "rms_fermi_velocity_1e5_m_per_s": 3.43, "resistivity_times_mean_free_path_1e-16_ohm_m2": 50.0, "lowest_plasma_frequency_eV": 0.19, "highest_plasma_frequency_eV": 2.82, "resistivity_times_mean_free_path_along_best_axis_1e-16_ohm_m2": 21.3, "resistivity_times_mean_free_path_along_worst_axis_1e-16_ohm_m2": null, "spin_polarisation_of_current_percent": -6}, "structure": {"cell": {"a": 8.576, "b": 3.744, "c": 9.451, "beta": 113.37}, "sites": [["K", "2e", 0.222, 0.25, 0.25], ["Cu", "2e", 0.0786, 0.25, 0.5992], ["Cr", "2e", 0.6767, 0.25, 0.15], ["Se", "2e", 0.1271, 0.25, 0.864], ["Se", "2e", 0.5294, 0.25, 0.8593], ["Se", "2e", 0.7709, 0.25, 0.4476]], "relaxed_in": "r²SCAN", "starting_structure": "a calculated one from the Alexandria database"}, "ground_state": {"method": "r²SCAN", "program": "dft", "energy_above_hull_meV_per_atom": 3, "magnetic_order": "ferromagnetic", "kind_of_order_is_decided_in_this_method": false}, "notes_on_the_results": {"notes": ["The plasma frequency is 2.82 eV along b, 1.59 along [101] and 0.19 at 6° from [10−1], with a root mean square of 1.87.", "The resistivity times λ is 21.3 × 10⁻¹⁶ Ω m² along b, 77.8 along [101] and 4500 at 6° from [10−1], with a harmonic mean of 50.0. A product of over 999 isn't given as a value, since it is only rough, and the k-mesh's noise can make it far too low.", "The mean plasma frequency is 1.28 eV for the majority spin and 1.36 eV for the minority spin, which add in squares. In these sums the two spins have 0.16 and 0.10 states per eV and atom, with root-mean-square velocities of 3.03 and 3.98 × 10⁵ m/s. With one relaxation time, the current's spin polarisation is 6%, in favour of the minority spin.", "A plasma frequency under 0.2 eV may be mostly the k-mesh's noise.", "The remaining notes are on the crystal's structure and ground state.", "The magnetic order is undecided, since the lowest states are too close to rank with confidence."]}, "run_times": {"this_property": ["r²SCAN single point with band energies, 9 runs (12 atoms, 320 k-points, spin-polarised): from 32 s (bands at 80 k-points) to 1.9 min (bands at 500 k-points) on 16 vCPUs, summing to 9.8 min.", "BoltzTraP2, band interpolation and Boltzmann transport, 4 runs (12 atoms, 11 bands): from 3 s (80 irreducible k-points) to 11 s (1,501 irreducible k-points) on 4 vCPUs (AMD EPYC), summing to 23 s.", "Together these used 2.6 vCPU-hours."]}}